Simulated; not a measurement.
{"material": "Hf", "space_group": "P6_3/mmc (194)", "method": "Plane-wave PAW DFT in our DFT code, on a perfect, fully ordered crystal, which may really be disordered, or stable only at another pressure or temperature. The main method, r²SCAN, relaxed it at 0 K within its space group, and searched its primitive cell for a lower electronic or magnetic state. Its Fermi surface is in r²SCAN, PBEsol, LAK (the meta-GGA of Lebeda, Aschebrock and Kümmel), HSE06 and r²SCAN with spin–orbit coupling, all from that structure and any moments, with no further search. Spin–orbit coupling is left out unless it's named. The interpolated bands were cut into sheets at a row of energies, for a thermal mean at 295 K, and Chambers's formula was summed over the electrons' semiclassical orbits on them, without magnetic breakdown. Except in any section on phonons, the scattering isn't calculated. Every state is assumed to have either the same mean free path λ or the same relaxation time, whose size then cancels from the weak-field Hall coefficient. In r²SCAN with spin–orbit coupling the sheets are the program's coarser ones, since the run with the usual ones failed. The Hall tensors for assumed scattering in r²SCAN with spin–orbit coupling, at 295 K, and any bands' parts of them, come instead from further runs, in which our own code summed the weak-field limit of Chambers's formula over the sheets' triangles, with no orbits. Those sheets were cut at the usual accuracy, though in r²SCAN with spin–orbit coupling without the program's optional refinement.", "definitions": "The Hall tensor R is that of E = (R B) × J, and is negative for electrons. Its mean is a third of its trace. The Hall density is 1/|eR|, from that mean, and counts the carriers only for a single round pocket. ρλ is the resistivity times an equal path, and its mean is that of the mean conductivity. The Hall mobility is the size of the mean R over the mean resistivity, so in an anisotropic metal it mixes directions. It's left out where the anisotropy is extreme, or puts it above the mobility for every choice of axes. The ballistic conductance is per area of the named plane. x lies along a, y in the plane of a and b, and z at right angles to both.", "tests": "Our tests, as shares of a Hall tensor's largest component (or of 0.5e-10 m³/C, if that is more), for assumed scattering: in the main method, finer meshes and sheets moved about 4,000 metals' tensors at 0 K by a median 0.3%, about one in 100 by over 10%, and the worst by 56%. Our own sum over the triangles stands in for the orbits where the usual sheets failed, where ρλ differs over tenfold between directions, or where the tensors at 0 and 295 K lie very far apart. In PBEsol, VASP with BoltzTraP2 repeated 131 cells of up to 8 atoms within a median 2.5% for equal paths and 5% for equal times, though a tenth were over about 20% off, and the worst 73%. The finer settings moved the mean transverse magnetoresistance at 100 T nm by a median 0.3% of itself and up to 20%, where it's over 0.001%. HSE06's k-mesh is twice as coarse as the others', and neither it nor the phonons' meshes were tested.", "lab_check": "Our Hall coefficients missed their lab check, which was fixed beforehand for equal paths. In 16 nonmagnetic elements at room temperature, the main method's differed from the measured ones by a median 59%, and had the wrong sign in 5 of the 14 that aren't near zero. For equal times they differed by 41%, with one of those signs wrong and another value near zero, and with the phonons' own scattering by 24% (in 15), with none wrong. Most of the measurements were taken at second hand, and one doubtful one was left out.", "series": ["Elemental metals: Hall coefficients"], "doubts": ["Some of these results are doubtful; see the notes after them."], "with_the_phonons'_scattering": {"method": "The linearised Boltzmann equation was solved at 295 K, at each functional's own 0 K lattice and without spin–orbit coupling, with harmonic phonons and their couplings from density-functional perturbation theory. It leaves out thermal expansion, anharmonicity, defects and all other scattering. The mean free path is ρλ over the resistivity, averaged over three axes.", "by_method": {"r²SCAN": {"Hall_coefficient_1e-10_m3_C": {"field along a": -2.24, "field along c": 0.186, "mean": -1.43}, "resistivity_uohm_cm": {"along a": 27.6, "along c": 26.1, "mean": 27.1}, "mean_free_path_nm": 5.21, "Hall_mobility_cm2_V_s": 5.3, "cell_lengths_A": [3.199, 3.199, 5.046]}, "PBEsol": {"Hall_coefficient_1e-10_m3_C": {"field along a": -1.86, "field along c": 1.56, "mean": -0.719}, "resistivity_uohm_cm": {"along a": 30.0, "along c": 27.2, "mean": 29.0}, "mean_free_path_nm": 4.68, "Hall_mobility_cm2_V_s": 2.5, "cell_lengths_A": [3.159, 3.159, 5.0]}, "RPBE": {"Hall_coefficient_1e-10_m3_C": {"field along a": -2.25, "field along c": 0.404, "mean": -1.36}, "resistivity_uohm_cm": {"along a": 29.1, "along c": 28.2, "mean": 28.8}, "mean_free_path_nm": 4.93, "Hall_mobility_cm2_V_s": 4.7, "cell_lengths_A": [3.234, 3.234, 5.113]}}, "the_resistivity's_lab_check": "This method passed its lab check on elemental metals. At room temperature the main method differed from the measured phonon-limited resistivities of 7 nonmagnetic cubic metals by 8% on average (6 too low), and gave no value for one hexagonal one. In the one magnet, whose scattering by spins it leaves out, it was 55% too low. It differed from less certain values for Ru by 13% on average (all too low)."}, "Hall_coefficient_at_295_K_for_assumed_scattering_1e-10_m3_C": {"r²SCAN": {"equal_mean_free_paths": {"field along a": -2.14, "field along c": 0.052, "mean": -1.41}, "equal_relaxation_times": {"field along a": -2.49, "field along c": 0.195, "mean": -1.6}}, "PBEsol": {"equal_mean_free_paths": {"field along a": -2.23, "field along c": 0.503, "mean": -1.32}, "equal_relaxation_times": {"field along a": -2.35, "field along c": 1.03, "mean": -1.22}}, "LAK": {"equal_mean_free_paths": {"field along a": -2.31, "field along c": -0.384, "mean": -1.67}, "equal_relaxation_times": {"field along a": -2.73, "field along c": -0.547, "mean": -2.0}}, "HSE06": {"equal_mean_free_paths": {"field along a": -2.38, "field along c": -0.321, "mean": -1.69}, "equal_relaxation_times": {"field along a": -2.88, "field along c": -0.508, "mean": -2.09}}, "r²SCAN with spin–orbit coupling": {"equal_mean_free_paths": {"field along a": -2.22, "field along c": 0.325, "mean": -1.37}, "equal_relaxation_times": {"field along a": -2.34, "field along c": 0.728, "mean": -1.32}}}, "its_mean_for_equal_paths": {"sign": "All 5 methods with a value have it negative, though they share that assumption.", "range_across_methods_1e-10_m3_C": 0.37, "as_percent_of_their_mean_size": 25.0}, "from_that_mean": {"r²SCAN": {"sign": "as of electrons", "Hall_density_1e22_per_cm3": 4.43, "Hall_density_per_atom": 0.991, "Hall_mobility_for_each_nm_of_path_cm2_V_s": 1.0}, "PBEsol": {"sign": "as of electrons", "Hall_density_1e22_per_cm3": 4.73, "Hall_density_per_atom": 1.06, "Hall_mobility_for_each_nm_of_path_cm2_V_s": 0.964}, "LAK": {"sign": "as of electrons", "Hall_density_1e22_per_cm3": 3.74, "Hall_density_per_atom": 0.836, "Hall_mobility_for_each_nm_of_path_cm2_V_s": 1.16}, "HSE06": {"sign": "as of electrons", "Hall_density_1e22_per_cm3": 3.69, "Hall_density_per_atom": 0.824, "Hall_mobility_for_each_nm_of_path_cm2_V_s": 1.14}, "r²SCAN with spin–orbit coupling": {"sign": "as of electrons", "Hall_density_1e22_per_cm3": 4.55, "Hall_density_per_atom": 1.02, "Hall_mobility_for_each_nm_of_path_cm2_V_s": 0.96}}, "by_band_in_r²SCAN_for_equal_paths": {"about": "The bands near the Fermi level, upwards in energy, but for those with next to no part. Two that a screw axis sticks together on a face of the zone count as one.", "bands": [{"percent_of_the_conductivity": 42.4, "part_of_the_mean_Hall_coefficient_1e-10_m3_C": 2.15}, {"percent_of_the_conductivity": 57.6, "part_of_the_mean_Hall_coefficient_1e-10_m3_C": -3.55}]}, "magnetoresistance": {"about": "The rise of the resistivity in a field, in % and to no finer than 0.001, for equal paths. It depends only on the field times the path. A mean is over fields and currents along x, y and z. These values have no lab check.", "transverse_mean": {"r²SCAN": {"100 T nm": 0.36, "1000 T nm": 20.0}, "PBEsol": {"100 T nm": 0.48, "1000 T nm": 22.0}, "LAK": {"100 T nm": 0.28, "1000 T nm": 17.0}, "HSE06": {"100 T nm": 0.28, "1000 T nm": 18.0}, "r²SCAN with spin–orbit coupling": {"100 T nm": 0.59, "1000 T nm": 22.0}}, "longitudinal_mean": {"r²SCAN": {"100 T nm": 0.09, "1000 T nm": 2.0}, "PBEsol": {"100 T nm": 0.16, "1000 T nm": 3.4}, "LAK": {"100 T nm": 0.049, "1000 T nm": 1.2}, "HSE06": {"100 T nm": 0.047, "1000 T nm": 1.1}, "r²SCAN with spin–orbit coupling": {"100 T nm": 0.047, "1000 T nm": 1.2}}, "in_r²SCAN_at_100_T_nm": {"field along x": {"current along x": 0.12, "current along y": 0.44, "current along z": 0.38}, "field along y": {"current along x": 0.44, "current along y": 0.12, "current along z": 0.38}, "field along z": {"current along x": 0.26, "current along y": 0.26, "current along z": 0.029}}}, "Fermi_surface": {"r²SCAN": {"rho_lambda_1e-16_ohm_m2": {"along a": 15.1, "along c": 12.3, "mean": 14.0}, "mean_speed_1e5_m_s": 5.25, "ballistic_conductance_1e15_S_m2": {"(0001)": 0.575, "(10-10)": 0.509, "(11-20)": 0.518, "(10-11)": 0.522}}, "PBEsol": {"rho_lambda_1e-16_ohm_m2": {"along a": 14.9, "along c": 11.8, "mean": 13.7}, "mean_speed_1e5_m_s": 4.84, "ballistic_conductance_1e15_S_m2": {"(0001)": 0.601, "(10-10)": 0.518, "(11-20)": 0.528, "(10-11)": 0.536}}, "LAK": {"rho_lambda_1e-16_ohm_m2": {"along a": 15.2, "along c": 13.0, "mean": 14.4}, "mean_speed_1e5_m_s": 5.62, "ballistic_conductance_1e15_S_m2": {"(0001)": 0.546, "(10-10)": 0.503, "(11-20)": 0.511, "(10-11)": 0.511}}, "HSE06": {"rho_lambda_1e-16_ohm_m2": {"along a": 15.5, "along c": 13.7, "mean": 14.8}, "mean_speed_1e5_m_s": 6.36, "ballistic_conductance_1e15_S_m2": {"(0001)": 0.523, "(10-10)": 0.49, "(11-20)": 0.497, "(10-11)": 0.496}}, "r²SCAN with spin–orbit coupling": {"rho_lambda_1e-16_ohm_m2": {"along a": 15.3, "along c": 12.6, "mean": 14.3}, "mean_speed_1e5_m_s": 5.0, "ballistic_conductance_1e15_S_m2": {"(0001)": 0.552, "(10-10)": 0.498, "(11-20)": 0.508, "(10-11)": 0.513}}}, "at_0_K": {"Hall_coefficient_1e-10_m3_C": {"r²SCAN": {"equal_mean_free_paths": {"field along a": -2.13, "field along c": 0.019, "mean": -1.42}, "equal_relaxation_times": {"field along a": -2.5, "field along c": 0.155, "mean": -1.61}}}, "largest_change_of_a_component_with_finer_meshes_and_sheets_in_r²SCAN": {"equal_mean_free_paths": {"1e-10_m3_C": 0.002, "percent_of_the_largest_component": 0.1}, "equal_relaxation_times": {"1e-10_m3_C": 0.002, "percent_of_the_largest_component": 0.1}}}, "second_code": {"method": "VASP 6.6.1's PBEsol bands on the same structure, interpolated by BoltzTraP2 and summed at 295 K by our own code. That interpolation converges slowly where bands cross, so its values on a coarser mesh are given too.", "Hall_coefficient_1e-10_m3_C_from_7315_distinct_k_points": {"equal_mean_free_paths": {"field along a": -2.21, "field along c": 0.535, "mean": -1.3}, "equal_relaxation_times": {"field along a": -2.35, "field along c": 1.05, "mean": -1.22}}, "Hall_coefficient_1e-10_m3_C_from_3150_distinct_k_points": {"equal_mean_free_paths": {"field along a": -2.4, "field along c": 0.542, "mean": -1.42}, "equal_relaxation_times": {"field along a": -2.28, "field along c": 1.02, "mean": -1.18}}, "largest_difference_from_dft's_PBEsol_as_percent_of_its_largest_component": {"equal_mean_free_paths": 1.4, "equal_relaxation_times": 0.5}}, "copper_calculated_likewise": {"Hall_coefficient_at_295_K_1e-10_m3_C": {"with_the_phonons'_scattering": {"r²SCAN": -0.399, "PBEsol": -0.389, "RPBE": -0.477}, "equal_mean_free_paths": {"r²SCAN": -0.357, "PBEsol": -0.358, "LAK": -0.35, "HSE06": -0.375}, "equal_relaxation_times": {"r²SCAN": -0.452, "PBEsol": -0.453, "LAK": -0.444, "HSE06": -0.472}}, "transverse_magnetoresistance_at_100_T_nm_percent": {"r²SCAN": 0.027, "PBEsol": 0.027, "LAK": 0.027, "HSE06": 0.028}}, "structure_in_r²SCAN": {"conventional_cell": {"lengths_A": [3.1985, 3.1985, 5.0463], "angles_deg": [90.0, 90.0, 120.0]}, "primitive_vectors_A": [[3.1985, 0.0, 0.0], [-1.5993, 2.77, 0.0], [0.0, 0.0, 5.0463]], "fractional_sites": [["Hf", 0.3333, 0.6667, 0.25], ["Hf", 0.6667, 0.3333, 0.75]]}, "notes_on_the_results": {"doubts": ["In HSE06 the program warned of a possible lower state, with a gap or unpaired spins, though true metals can get that warning too. None was searched for.", "In r²SCAN its bands' parts of the mean Hall coefficient for equal paths nearly cancel, so unequal scattering could change even its sign."]}, "run_times": ["r²SCAN relaxation of the crystal, with a search for lower electronic states, in our DFT code (2 atoms): 24 s on 32 vCPUs (AMD EPYC).", "r²SCAN Fermi sheets at 295 K, with their orbits in a magnetic field, in our DFT code (2 atoms): 34 s on 16 vCPUs (AMD EPYC).", "r²SCAN Fermi sheets at 0 K, with their orbits in a magnetic field, in our DFT code, 2 runs (2 atoms): 7 to 39 s each on 16 vCPUs (AMD EPYC, Intel Xeon).", "PBEsol Fermi sheets at 295 K, with their orbits in a magnetic field, in our DFT code (2 atoms): 78 s on 16 vCPUs (AMD EPYC 9755).", "LAK Fermi sheets at 295 K, with their orbits in a magnetic field, in our DFT code (2 atoms): 40 s on 16 vCPUs (AMD EPYC).", "HSE06 Fermi sheets at 295 K, with their orbits in a magnetic field, in our DFT code (2 atoms): 29 s on 16 vCPUs (AMD EPYC).", "Fermi sheets and their orbits in our DFT code, with no result as it ran out of memory: 141 s on 16 vCPUs (AMD EPYC).", "r²SCAN with spin–orbit coupling Fermi sheets at 295 K, with their orbits in a magnetic field, in our DFT code (2 atoms): 38 s on 16 vCPUs (Intel Xeon).", "r²SCAN phonons and their Hall coefficient, in our DFT code (2 atoms): 199 s on 32 vCPUs (AMD EPYC).", "PBEsol relaxation of the crystal, with a search for lower electronic states, in our DFT code (2 atoms): 26 s on 32 vCPUs (AMD EPYC 9755).", "PBEsol phonons and their Hall coefficient, in our DFT code (2 atoms): 267 s on 32 vCPUs (Intel Xeon).", "RPBE relaxation of the crystal, with a search for lower electronic states, in our DFT code (2 atoms): 17 s on 32 vCPUs (AMD EPYC).", "RPBE phonons and their Hall coefficient, in our DFT code (2 atoms): 235 s on 32 vCPUs (AMD EPYC 9755).", "r²SCAN with spin–orbit coupling Fermi sheets at 295 K, for the sum over their triangles, in our DFT code (2 atoms): 23 s on 16 vCPUs (Intel Xeon)."]}